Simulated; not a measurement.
{"formula": "Mn3B7O13Br", "space_group": "F-43c", "property": "infrared spectrum", "method": {"name": "r²SCAN+U (U = 1.7 eV on Mn), from the harmonic vibrations at Γ and the Born charges, with those charges from Berry phases, and with the electronic permittivity in HSE06", "program": "dft", "known_error": "In our tests of r²SCAN on 200 measured infrared and Raman lines of 41 crystals, half of the frequencies were within 1.6% and nine in ten within 7%, soft ones worst, but no intensity was compared with a measurement; none of those tests was on a magnet."}, "notes": ["In our tests HSE06's electronic permittivity was 5% below the measured one in MnO, and 7 to 25% below PBEsol+U's in four oxides.", "By symmetry, the optical modes are 4A1 + 10E, seen in Raman spectra alone; 19T2, seen in both Raman and infrared spectra; and 6A2 + 18T1, seen in neither.", "Only a few kinds of bond are examined in naming a mode's motion, so it may also stretch others.", "The magnetic order has less symmetry than the atoms, and the modes are averaged over its domains, so any splitting that it causes is left out.", "The lines are at their harmonic, transverse frequencies, and a negative one is imaginary. Stability away from Γ wasn't calculated. Intensities are areas, averaged over directions and for a mole of the formula as it's written. A relative one has the largest as 100, and is null where symmetry forbids the line. Only the main shares of the kinetic energy are given.", "The remaining notes are on the crystal's structure and ground state.", "A real form can lie above another if it is made at high pressure or temperature. DFT can also misrank two forms, as r²SCAN puts rutile above anatase, and hcp Co above bcc.", "In our tests on oxides of divalent Mn or Ni, the gap in r²SCAN with a U was mostly too narrow, by up to 1.8 eV.", "r²SCAN+U can choose the wrong magnetic order, or give one to a crystal that really has none."], "structure": {"cell": {"a": 12.272}, "sites": [["Mn", "24c", 0, 0.25, 0.25], ["B", "24d", 0.25, 0, 0], ["B", "32e", 0.0796, 0.0796, 0.0796], ["O", "8a", 0, 0, 0], ["O", "96h", 0.0219, 0.0943, 0.1799], ["Br", "8b", 0.25, 0.25, 0.25]], "relaxed_in": "r²SCAN+U (U = 1.7 eV on Mn)", "starting_structure": "a calculated one from the Materials Project"}, "values": {"infrared_active_lines": 19, "strongest_line_cm-1": null, "as_calculated_for_the_unstable_structure": {"strongest_line_cm-1": 960, "its_intensity_km_per_mol": 10011, "total_intensity_km_per_mol": 21928, "highest_polar_longitudinal_frequency_cm-1": 1241, "lines": [{"frequency_cm-1": -46, "symmetry": "T2", "relative_intensity": 2, "raman_active": true, "kinetic_energy": "Mn 81%, Br 15%"}, {"frequency_cm-1": 39, "symmetry": "E", "relative_intensity": null, "raman_active": true, "kinetic_energy": "Mn 100%"}, {"frequency_cm-1": 84, "symmetry": "T1", "relative_intensity": null, "raman_active": false, "kinetic_energy": "Br 98%"}, {"frequency_cm-1": 101, "symmetry": "T2", "relative_intensity": 0, "raman_active": true, "kinetic_energy": "Br 69%, Mn 16%"}, {"frequency_cm-1": 146, "symmetry": "A2", "relative_intensity": null, "raman_active": false, "kinetic_energy": "Mn 99%"}, {"frequency_cm-1": 161, "symmetry": "T1", "relative_intensity": null, "raman_active": false, "kinetic_energy": "Mn 70%, O 17%"}, {"frequency_cm-1": 169, "symmetry": "T2", "relative_intensity": 0, "raman_active": true, "kinetic_energy": "O 68%, B 19%"}, {"frequency_cm-1": 194, "symmetry": "T2", "relative_intensity": 13, "raman_active": true, "kinetic_energy": "Mn 59%, O 29%"}, {"frequency_cm-1": 198, "symmetry": "T1", "relative_intensity": null, "raman_active": false, "kinetic_energy": "Mn 69%, O 17%"}, {"frequency_cm-1": 220, "symmetry": "E", "relative_intensity": null, "raman_active": true, "kinetic_energy": "O 84%, B 16%"}, {"frequency_cm-1": 222, "symmetry": "T2", "relative_intensity": 9, "raman_active": true, "kinetic_energy": "Mn 66%, O 27%"}, {"frequency_cm-1": 235, "symmetry": "T1", "relative_intensity": null, "raman_active": false, "kinetic_energy": "O 63%, Mn 24%"}, {"frequency_cm-1": 281, "symmetry": "T2", "relative_intensity": 1, "raman_active": true, "kinetic_energy": "O 58%, B 24%, Mn 18%"}, {"frequency_cm-1": 325, "symmetry": "T1", "relative_intensity": null, "raman_active": false, "kinetic_energy": "O 78%"}, {"frequency_cm-1": 329, "symmetry": "T1", "relative_intensity": null, "raman_active": false, "kinetic_energy": "O 86%"}, {"frequency_cm-1": 347, "symmetry": "A1", "relative_intensity": null, "raman_active": true, "kinetic_energy": "O 93%"}, {"frequency_cm-1": 360, "symmetry": "T2", "relative_intensity": 0, "raman_active": true, "kinetic_energy": "O 77%, B 21%"}, {"frequency_cm-1": 363, "symmetry": "A2", "relative_intensity": null, "raman_active": false, "kinetic_energy": "O 84%"}, {"frequency_cm-1": 390, "symmetry": "T1", "relative_intensity": null, "raman_active": false, "kinetic_energy": "O 68%, B 29%"}, {"frequency_cm-1": 411, "symmetry": "E", "relative_intensity": null, "raman_active": true, "kinetic_energy": "O 93%"}, {"frequency_cm-1": 429, "symmetry": "T2", "relative_intensity": 7, "raman_active": true, "kinetic_energy": "O 83%"}, {"frequency_cm-1": 458, "symmetry": "E", "relative_intensity": null, "raman_active": true, "kinetic_energy": "O 80%, B 20%"}, {"frequency_cm-1": 467, "symmetry": "T1", "relative_intensity": null, "raman_active": false, "kinetic_energy": "O 76%, B 19%"}, {"frequency_cm-1": 476, "symmetry": "T2", "relative_intensity": 10, "raman_active": true, "kinetic_energy": "O 70%, B 28%"}, {"frequency_cm-1": 502, "symmetry": "T1", "relative_intensity": null, "raman_active": false, "kinetic_energy": "O 69%, B 30%"}, {"frequency_cm-1": 551, "symmetry": "T1", "relative_intensity": null, "raman_active": false, "kinetic_energy": "O 74%, B 23%"}, {"frequency_cm-1": 565, "symmetry": "T2", "relative_intensity": 0, "raman_active": true, "kinetic_energy": "O 83%, B 16%"}, {"frequency_cm-1": 599, "symmetry": "T1", "relative_intensity": null, "raman_active": false, "kinetic_energy": "O 62%, B 36%"}, {"frequency_cm-1": 611, "symmetry": "A2", "relative_intensity": null, "raman_active": false, "kinetic_energy": "O 78%, B 22%"}, {"frequency_cm-1": 619, "symmetry": "T2", "relative_intensity": 3, "raman_active": true, "kinetic_energy": "O 72%, B 27%"}, {"frequency_cm-1": 620, "symmetry": "E", "relative_intensity": null, "raman_active": true, "kinetic_energy": "O 79%, B 21%"}, {"frequency_cm-1": 630, "symmetry": "A1", "relative_intensity": null, "raman_active": true, "kinetic_energy": "O 70%, B 30%"}, {"frequency_cm-1": 673, "symmetry": "T1", "relative_intensity": null, "raman_active": false, "kinetic_energy": "O 79%, B 21%"}, {"frequency_cm-1": 676, "symmetry": "T2", "relative_intensity": 0, "raman_active": true, "kinetic_energy": "O 72%, B 28%"}, {"frequency_cm-1": 721, "symmetry": "A2", "relative_intensity": null, "raman_active": false, "kinetic_energy": "O 72%, B 28%"}, {"frequency_cm-1": 747, "symmetry": "E", "relative_intensity": null, "raman_active": true, "kinetic_energy": "O 93%"}, {"frequency_cm-1": 799, "symmetry": "T2", "relative_intensity": 0, "raman_active": true, "kinetic_energy": "O 88%"}, {"frequency_cm-1": 801, "symmetry": "T1", "relative_intensity": null, "raman_active": false, "kinetic_energy": "O 86%"}, {"frequency_cm-1": 864, "symmetry": "E", "relative_intensity": null, "raman_active": true, "kinetic_energy": "O 90%"}, {"frequency_cm-1": 875, "symmetry": "T2", "relative_intensity": 21, "raman_active": true, "kinetic_energy": "O 73%, B 27%"}, {"frequency_cm-1": 897, "symmetry": "A1", "relative_intensity": null, "raman_active": true, "kinetic_energy": "O 72%, B 28%"}, {"frequency_cm-1": 934, "symmetry": "A2", "relative_intensity": null, "raman_active": false, "kinetic_energy": "B 78%, O 21%", "motion": "stretches B–O"}, {"frequency_cm-1": 954, "symmetry": "T2", "relative_intensity": 10, "raman_active": true, "kinetic_energy": "B 66%, O 34%", "motion": "stretches B–O"}, {"frequency_cm-1": 959, "symmetry": "T1", "relative_intensity": null, "raman_active": false, "kinetic_energy": "O 83%, B 17%", "motion": "stretches B–O"}, {"frequency_cm-1": 960, "symmetry": "T2", "relative_intensity": 100, "raman_active": true, "kinetic_energy": "B 64%, O 36%", "motion": "stretches B–O"}, {"frequency_cm-1": 962, "symmetry": "T1", "relative_intensity": null, "raman_active": false, "kinetic_energy": "O 51%, B 48%", "motion": "stretches B–O"}, {"frequency_cm-1": 971, "symmetry": "E", "relative_intensity": null, "raman_active": true, "kinetic_energy": "B 61%, O 39%", "motion": "stretches B–O"}, {"frequency_cm-1": 1051, "symmetry": "T2", "relative_intensity": 10, "raman_active": true, "kinetic_energy": "B 64%, O 35%", "motion": "stretches B–O"}, {"frequency_cm-1": 1063, "symmetry": "A1", "relative_intensity": null, "raman_active": true, "kinetic_energy": "O 66%, B 34%", "motion": "stretches B–O"}, {"frequency_cm-1": 1064, "symmetry": "T1", "relative_intensity": null, "raman_active": false, "kinetic_energy": "B 63%, O 36%", "motion": "stretches B–O"}, {"frequency_cm-1": 1083, "symmetry": "T2", "relative_intensity": 2, "raman_active": true, "kinetic_energy": "B 78%, O 22%", "motion": "stretches B–O"}, {"frequency_cm-1": 1133, "symmetry": "T1", "relative_intensity": null, "raman_active": false, "kinetic_energy": "B 76%, O 24%", "motion": "stretches B–O"}, {"frequency_cm-1": 1138, "symmetry": "E", "relative_intensity": null, "raman_active": true, "kinetic_energy": "B 93%", "motion": "stretches B–O"}, {"frequency_cm-1": 1166, "symmetry": "T2", "relative_intensity": 32, "raman_active": true, "kinetic_energy": "B 79%, O 21%", "motion": "stretches B–O"}, {"frequency_cm-1": 1182, "symmetry": "A2", "relative_intensity": null, "raman_active": false, "kinetic_energy": "B 56%, O 44%", "motion": "stretches B–O"}, {"frequency_cm-1": 1223, "symmetry": "E", "relative_intensity": null, "raman_active": true, "kinetic_energy": "B 65%, O 35%", "motion": "stretches B–O"}, {"frequency_cm-1": 1236, "symmetry": "T1", "relative_intensity": null, "raman_active": false, "kinetic_energy": "B 72%, O 28%", "motion": "stretches B–O"}]}}, "ground_state": {"method": "r²SCAN+U", "program": "dft", "energy_above_hull_meV_per_atom": 8, "magnetic_order": "antiferromagnetic"}, "notes_on_the_results": {"notes": ["No line or strength counts as a value, since the structure is unstable.", "The Born charges, as means over directions and each element's atoms, are 2.48 for Mn, 2.53 for B, −1.84 for O and −1.26 for Br. A line's dipole needn't follow from the mean Born charges, since their principal values run from −2.42 to −1.11 for O.", "An imaginary frequency means that in r²SCAN+U the crystal would distort along that vibration. Moving the atoms along the vibration at 46i cm⁻¹ would lower the space group to R3c or Iba2, or further, depending on how its components are combined.", "The remaining notes are on the crystal's structure and ground state.", "The crystal lies 8 meV per atom above another structure of this formula, one from the Materials Project in space group Pca2_1."]}, "run_times": {"this_property": ["r²SCAN+U finite-difference Γ-point phonons with their ground state (48 atoms, 3×3×3 k-mesh, spin-polarised): 26 min on 16 vCPUs (AMD EPYC).", "r²SCAN+U single point with Berry-phase polarisation, 49 runs (48 atoms, 3×3×3 k-mesh, spin-polarised): 11 to 35 s each on 16 vCPUs (AMD EPYC), summing to 24 min.", "HSE06 single point (48 atoms, 2×2×2 k-mesh, spin-polarised): 46 s on 16 vCPUs (AMD EPYC).", "HSE06 DFPT permittivity and Born charges with their ground state (48 atoms, 2×2×2 k-mesh, further k-points of its own for the field's response, spin-polarised): 13 min on 32 vCPUs (AMD EPYC).", "Together these used 20 vCPU-hours."]}}